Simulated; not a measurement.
{"formula": "MgHfN2", "space_group": "I4_1/amd", "property": "orbital make-up of the electronic states", "method": {"name": "r²SCAN, with Löwdin's projections of the states", "program": "our DFT code", "known_error": "In our tests on 61 crystals, our DFT code and VASP agreed within 0.05 eV on a centre and 1 point on a share nine times in ten, but another choice of orbitals often changes a share by 10 to 60% of itself, and typically moves a centre by 0.1 eV, or by 0.3 for an early metal's d and 0.7 for a metal's p."}, "notes": ["Our DFT code projects the states on free atoms' orbitals, made orthogonal by Löwdin's method, and our own script averages over energy, so counts and shares are approximate.", "A shell's centre is the mean energy of the middle 80% of its filled states, over all its element's atoms, and its marks are the means around their 10% and 90% points. Its count includes its share of the bonds, so a formally empty shell has one too.", "What a shell has below the lowest energy that is counted, as in the 2s bands of N, O and F, is left out, so its count can be short.", "Energies are from the valence-band top, and states are counted down to −12 eV. A shell may have gaps between its marks, so its centre is a mean and needn't be a level. Weight in a distant band can pull a mark far out, and the centre too.", "The shares of the highest filled and the lowest empty state are means over any states that are degenerate with them. Those within 0.3 eV can differ, since a flatter band nearby can outweigh that state.", "The rest of the states lies in shells that aren't named, such as most elements' outer s, or in no orbital, as between the atoms. Most metals' empty p shells aren't projected on, so their neighbours' counts and shares take in part of that weight.", "These states are calculated without spin–orbit coupling, which would split Hf 5d.", "The remaining notes are on the crystal's structure and ground state.", "The gap in r²SCAN is typically 20 to 30% too narrow, by our tests."], "values": {"filled_shells": {"Hf 5d": {"electrons_per_atom": 2.1, "centre_eV": -3.44, "lower_mark_eV": -5.2, "upper_mark_eV": -1.8}, "N 2p": {"electrons_per_atom": 4.5, "centre_eV": -2.62, "lower_mark_eV": -4.7, "upper_mark_eV": -0.9}}, "shares_within_0.3_eV_of_the_valence_band_top_percent": {"N 2p": 94, "Hf 5d": 2, "the rest": 4}, "shares_within_0.3_eV_of_the_conduction_band_bottom_percent": {"Hf 5d": 94, "N 2p": 4, "the rest": 3}, "shares_of_the_highest_filled_state_percent": {"N 2p": 97, "the rest": 3}, "shares_of_the_lowest_empty_state_percent": {"Hf 5d": 98, "the rest": 2}}, "structure": {"origin_choice": 2, "cell": {"a": 4.418, "c": 9.143}, "sites": [["Mg", "4a", 0, 0.75, 0.125], ["Hf", "4b", 0, 0.25, 0.375], ["N", "8e", 0, 0.25, 0.1353]], "relaxed_in": "r²SCAN", "starting_structure": "a calculated one from the Open Quantum Materials Database"}, "ground_state": {"method": "r²SCAN", "program": "our DFT code", "energy_above_hull_meV_per_atom": 0, "magnetic_order": "none"}, "run_times": {"this_property": ["Our DFT code, r²SCAN single point with density of states (8 atoms, 7×7×7 k-mesh, 14×14×14 k-mesh for the density of states): 6 s on 16 vCPUs (AMD EPYC)."]}}